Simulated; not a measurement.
{"formula": "CaCu5In", "space_group": "R-3m", "property": "plasma frequency and Fermi velocity", "method": {"name": "r²SCAN", "program": "The DFT code and BoltzTraP2 26.3.1", "known_error": "In our tests on 28 metals, its plasma frequencies missed the measured ones by 13% in the median and were mostly too high, most of all in the magnets Fe and FeSn, at 1.7 and 2.6 times the measured."}, "notes": ["BoltzTraP2 interpolated the bands from 1922 irreducible k-points. The sums over the Fermi surface are at 300 K, without spin–orbit coupling. The plasma frequency is Drude's, unscreened. All electrons are taken to have one mean free path λ, which isn't calculated. Correlations that make electrons heavier are left out."], "values": {"plasma_frequency_eV": 4.69, "rms_fermi_velocity_1e5_m_per_s": 5.96, "resistivity_times_mean_free_path_1e-16_ohm_m2": 14.2, "lowest_plasma_frequency_eV": 4.08, "highest_plasma_frequency_eV": 5.7, "resistivity_times_mean_free_path_along_best_axis_1e-16_ohm_m2": 10.3, "resistivity_times_mean_free_path_along_worst_axis_1e-16_ohm_m2": 17.6}, "structure": {"cell": {"a": 4.995, "c": 30.068}, "sites": [["Ca", "3a", 0, 0, 0], ["Ca", "3b", 0, 0, 0.5], ["Cu", "6c", 0, 0, 0.1662], ["Cu", "6c", 0, 0, 0.3019], ["Cu", "18h", 0.166, 0.834, 0.901], ["In", "6c", 0, 0, 0.3893]], "relaxed_in": "r²SCAN", "starting_structure": "a calculated one, made by putting other elements into a structure from the Materials Project or the Crystallography Open Database and relaxing it with the learned potential PET-OMat"}, "ground_state": {"method": "r²SCAN", "program": "dft", "energy_above_hull_meV_per_atom": 15, "magnetic_order": "none"}, "notes_on_the_results": {"notes": ["The plasma frequency is 4.08 eV in the ab plane and 5.70 along c, with a root mean square of 4.69. On their own k-mesh, these sums have 0.37 states per eV and atom at the Fermi level.", "The resistivity times λ is 17.6 × 10⁻¹⁶ Ω m² in the ab plane and 10.3 along c, with a harmonic mean of 14.2."]}, "run_times": {"this_property": ["r²SCAN single point with band energies, 12 runs (14 atoms, 256 k-points): from 14 s (bands at 48 k-points) to 38 s (bands at 320 k-points) on 16 vCPUs (AMD EPYC), summing to 5.9 min.", "BoltzTraP2, band interpolation and Boltzmann transport, 5 runs (14 atoms, 7 bands): from 6 s (48 irreducible k-points) to 27 s (1,922 irreducible k-points) on 4 vCPUs, summing to 55 s.", "Together these used 98 vCPU-minutes."]}}